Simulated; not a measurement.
{"material": "ZrNi on α-Ga₂O₃(11-20)", "family": "contacts to zinc oxide and gallium oxide", "design": {"semiconductor": "alpha-Ga2O3", "face": "(11-20)", "contact": "ZrNi"}, "name": "ZrNi on α-Ga₂O₃(11-20)", "semiconductor": "alpha-Ga2O3", "semiconductor_face": "(11-20)", "contact": "ZrNi", "contact_structure": "relaxed from COD 2310219", "contact_space_group": "Cmcm", "spin": "none, so any magnetic order is left out", "terminating_element": null, "segregated_element": null, "method": "Periodic cells of alternating semiconductor and contact, each with two interfaces and its own orientation of the contact, which takes the strain. The learned potential PET-MAD chose each cell's endings and arrangement. Our DFT code then relaxed all but the semiconductor's middle in r²SCAN (PAW, 480 eV). A barrier joins r²SCAN's Fermi level to the bulk's HSE06 band edges through the electrostatic potential in that middle, with spin–orbit coupling in the valence edge. It and the interface energy are means of the cell's two interfaces. The interface energy is against the bulk semiconductor and the strained contact, whose strain energy is the learned potential's, at the chemical potentials given, which are in the middle of any range that is left free, and against the pure element for any added atoms. That with no reservoir has each cell at the potentials that favour it least, of those that the two crystals allow. A relaxation has settled once its forces are under 0.12 eV/Å and the next step promises under 0.03 eV, or once they are under 0.35 eV/Å and two steps have gained under 0.03 eV.", "check_against_measurements": {"summary": "This method failed its comparison with measurements on such contacts. Against published electron barriers of 28 contacts on ZnO and β-Ga₂O₃, it was 0.57 eV off (root mean square), and 0.28 eV too low on average. The difference between two contacts was 0.75 eV off, which is worse than the 0.25 eV of predicting none, as it makes barriers vary with the metal far more than measured ones do. Compounds and interface energies are unchecked. That comparison came before the search was made to favour stoichiometric faces, and a rerun of most of its cases was still worse than predicting none. The calculated gaps of ZnO and β-Ga₂O₃ are only 2.50 and 4.19 eV, against a measured 3.35 (as quoted in Allen's thesis, University of Canterbury, 2008) and 4.88 (as quoted by Mock et al., Physical Review B 96, 245205, 2017), so hole barriers are probably too low. So these values are this method's, and aren't known to be a real contact's.", "properties": {}}, "notes": ["every interface is clean and at 0 K; the search lets the outer 3 to 4 Å of each crystal mix, which for a reactive metal can take up most or all of the contact, as that may be only 11 Å thick", "the search is short and can miss the lowest arrangement, and the barriers have no image lowering or band bending", "the k-mesh is shifted to leave out the zone's centre, so states at a band's very edge aren't sampled; a negative barrier means that the Fermi level lies in the band, and its size is rough", "VASP supplied the band edges' small steps from the k-mesh to the true extrema, and the spin–orbit shift", "in choosing the cells, any more or less O than a stoichiometric face has was priced at whichever end of the semiconductor's range of chemical potentials favours it least"], "caution": "Some of these results are doubtful; see the notes after them.", "electron_barrier_eV": 0.14, "hole_barrier_eV": 4.48, "hse06_band_gap_eV": 4.62, "interface_energy_J_per_m2": -5.21, "interface_energy_with_no_reservoir_J_per_m2": -1.68, "values_are": "means over the cells", "cells_without_a_result": 0, "barrier_standard_error_eV": 0.27, "barrier_standard_error_is": "from the 0.27 eV by which such a contact's cells usually scatter", "chemical_potentials_against_the_elements_eV": {"Ga": -2.59, "O": -1.72, "Zr": -0.46, "Ni": -0.46}, "cells": [{"contact_face": "(010)", "contact_strains_percent": [3.2, -5.3], "area_angstrom2": 38.7, "formula": "Ga32Ni12O56Zr19", "electron_barrier_eV": 0.14, "hole_barrier_eV": 4.48, "interface_energy_J_per_m2": -5.21, "depth_of_the_deepest_atom_whose_bonding_differs_from_the_bulks_angstrom": 3.4, "k_mesh": [6, 4, 1], "largest_force_eV_per_angstrom": 0.232, "relaxation_settled": true, "thickest_mixed_layer_angstrom": 2.0, "contact_atoms": 31, "contact_atoms_over_3.6_angstrom_from_the_semiconductors": 11, "structure_from_the_learned_potential": {"lattice_angstrom": [[5.325, 0.0, 0.0], [0.659, 7.264, 0.0], [1.473, -3.433, 36.779]], "species": ["Ni", "Ni", "Ni", "Zr", "Zr", "Zr", "Zr", "O", "O", "O", "O", "Zr", "O", "Zr", "Zr", "O", "O", "Ga", "Ga", "Ga", "Ga", "O", "O", "O", "O", "O", "O", "Ga", "Ga", "Ga", "Ga", "O", "O", "O", "O", "O", "O", "Ga", "Ga", "Ga", "Ga", "O", "O", "O", "O", "O", "O", "Ga", "Ga", "Ga", "Ga", "O", "O", "O", "O", "O", "O", "Ga", "Ga", "Ga", "Ga", "O", "O", "O", "O", "O", "O", "Ga", "Ga", "Ga", "Ga", "O", "O", "O", "O", "O", "O", "Ga", "Ga", "Ga", "Ga", "O", "O", "O", "O", "O", "O", "Ga", "Ga", "Ga", "Ga", "O", "O", "Zr", "Zr", "Zr", "O", "O", "O", "O", "O", "Zr", "Zr", "Zr", "Ni", "Ni", "Ni", "Ni", "Ni", "Ni", "Zr", "Zr", "Zr", "Zr", "Zr", "Zr", "Ni", "Ni", "Ni"], "cartesian_positions_angstrom": [[5.695, 4.896, -15.437], [3.958, 2.715, -15.301], [1.934, 0.255, -15.242], [3.027, 5.131, -14.771], [1.253, 2.598, -14.747], [4.594, 0.088, -14.487], [4.074, 2.773, -12.673], [3.338, 4.908, -12.699], [0.895, 6.252, -12.645], [1.962, 2.619, -12.57], [3.738, 0.658, -12.408], [1.664, 0.518, -12.441], [5.296, 3.93, -11.594], [4.639, 6.045, -11.256], [1.862, 4.487, -11.254], [2.71, 6.586, -10.795], [5.98, 5.509, -9.801], [3.728, 4.169, -9.175], [4.146, 1.012, -8.868], [1.305, 2.635, -8.791], [1.631, 6.279, -8.45], [4.691, 2.891, -8.168], [0.904, 0.801, -8.069], [3.165, 5.435, -7.845], [0.574, 5.477, -7.13], [2.099, 2.929, -7.017], [3.538, 0.707, -7.024], [4.387, 6.178, -6.264], [4.034, 2.559, -6.275], [1.676, 1.068, -6.218], [1.979, 4.66, -6.162], [3.88, 4.328, -5.531], [2.494, 6.552, -5.504], [5.499, 1.818, -5.312], [2.836, 1.83, -4.75], [1.204, 4.334, -4.482], [5.126, 6.55, -4.516], [1.357, 2.582, -3.738], [4.298, 1.05, -3.738], [4.627, 4.682, -3.738], [1.687, 6.214, -3.738], [0.873, 0.713, -2.982], [4.781, 2.919, -2.982], [3.157, 5.448, -2.76], [5.819, 5.448, -2.225], [3.536, 0.713, -2.003], [2.119, 2.919, -2.003], [4.349, 6.214, -1.246], [1.965, 4.682, -1.246], [1.635, 1.05, -1.246], [4.019, 2.582, -1.246], [3.865, 4.345, -0.489], [2.449, 6.551, -0.489], [5.49, 1.816, -0.267], [2.827, 1.816, 0.267], [1.203, 4.345, 0.489], [5.111, 6.551, 0.489], [1.357, 2.582, 1.246], [4.298, 1.05, 1.246], [4.627, 4.682, 1.246], [1.687, 6.214, 1.246], [0.873, 0.713, 2.003], [4.781, 2.919, 2.003], [3.157, 5.448, 2.225], [0.494, 5.448, 2.76], [3.536, 0.713, 2.982], [2.119, 2.919, 2.982], [4.349, 6.214, 3.738], [1.965, 4.682, 3.738], [1.635, 1.05, 3.738], [4.019, 2.582, 3.738], [3.855, 4.34, 4.515], [2.457, 6.564, 4.474], [5.485, 1.809, 4.771], [2.824, 1.82, 5.323], [1.161, 4.328, 5.519], [5.136, 6.545, 5.488], [1.672, 6.222, 6.146], [4.307, 1.027, 6.214], [4.626, 4.708, 6.256], [1.378, 2.576, 6.324], [0.874, 0.703, 7.026], [3.111, 5.458, 7.05], [4.819, 2.947, 7.088], [5.797, 5.496, 7.886], [3.535, 0.695, 8.014], [2.152, 3.005, 8.127], [3.878, 2.463, 8.619], [2.139, 4.86, 8.597], [1.492, 0.579, 8.834], [4.642, 6.388, 9.141], [4.434, 2.574, 10.342], [1.538, 4.482, 10.441], [2.793, 6.02, 11.113], [4.66, 0.857, 11.615], [5.587, 3.814, 11.758], [1.03, 1.969, 12.03], [0.956, 6.368, 12.256], [3.87, 4.773, 12.279], [2.881, 0.235, 12.29], [3.945, 2.344, 13.135], [2.07, 1.554, 13.806], [3.728, 4.131, 14.31], [0.825, 6.263, 14.332], [1.097, 3.827, 14.735], [4.716, 1.542, 14.779], [3.475, 6.585, 15.027], [1.051, 0.484, 16.375], [2.79, 2.692, 16.388], [5.032, 5.237, 16.537], [3.712, 0.393, 17.06], [5.528, 2.838, 17.006], [2.343, 5.199, 17.067], [1.001, 0.394, 19.185], [2.926, 2.843, 19.294], [5.043, 5.218, 19.333], [3.672, 0.392, 19.804], [5.598, 2.82, 19.848], [2.362, 5.239, 19.881]]}, "structure_relaxed_in_r2scan": {"lattice_angstrom": [[5.325, 0.0, 0.0], [0.659, 7.264, 0.0], [1.583, -3.223, 36.703]], "species": ["Ni", "Ni", "Ni", "Zr", "Zr", "Zr", "Zr", "O", "O", "O", "O", "Zr", "O", "Zr", "Zr", "O", "O", "Ga", "Ga", "Ga", "Ga", "O", "O", "O", "O", "O", "O", "Ga", "Ga", "Ga", "Ga", "O", "O", "O", "O", "O", "O", "Ga", "Ga", "Ga", "Ga", "O", "O", "O", "O", "O", "O", "Ga", "Ga", "Ga", "Ga", "O", "O", "O", "O", "O", "O", "Ga", "Ga", "Ga", "Ga", "O", "O", "O", "O", "O", "O", "Ga", "Ga", "Ga", "Ga", "O", "O", "O", "O", "O", "O", "Ga", "Ga", "Ga", "Ga", "O", "O", "O", "O", "O", "O", "Ga", "Ga", "Ga", "Ga", "O", "O", "Zr", "Zr", "Zr", "O", "O", "O", "O", "O", "Zr", "Zr", "Zr", "Ni", "Ni", "Ni", "Ni", "Ni", "Ni", "Zr", "Zr", "Zr", "Zr", "Zr", "Zr", "Ni", "Ni", "Ni"], "cartesian_positions_angstrom": [[5.564, 4.798, -15.333], [3.804, 2.599, -15.23], [1.82, 0.182, -15.144], [2.893, 5.064, -14.698], [1.149, 2.5, -14.677], [4.493, -0.028, -14.404], [3.956, 2.651, -12.686], [3.181, 4.924, -12.577], [0.793, 6.191, -12.383], [1.889, 2.56, -12.401], [3.576, 0.53, -12.349], [1.509, 0.486, -12.294], [5.133, 3.83, -11.556], [4.453, 5.959, -11.204], [1.667, 4.385, -11.21], [2.57, 6.559, -10.465], [5.765, 5.371, -9.709], [3.776, 4.163, -9.088], [4.179, 1.014, -8.812], [1.299, 2.608, -8.754], [1.684, 6.296, -8.625], [4.706, 2.892, -8.062], [0.903, 0.781, -8.017], [3.16, 5.448, -7.792], [0.614, 5.555, -7.147], [2.101, 2.936, -6.983], [3.53, 0.712, -6.987], [4.414, 6.177, -6.28], [4.018, 2.567, -6.238], [1.661, 1.043, -6.216], [1.976, 4.703, -6.195], [3.89, 4.34, -5.503], [2.51, 6.56, -5.45], [5.496, 1.813, -5.272], [2.836, 1.83, -4.718], [1.212, 4.341, -4.478], [5.129, 6.548, -4.495], [1.357, 2.582, -3.738], [4.298, 1.05, -3.738], [4.627, 4.682, -3.738], [1.687, 6.214, -3.738], [0.873, 0.713, -2.982], [4.781, 2.919, -2.982], [3.157, 5.448, -2.76], [5.819, 5.448, -2.225], [3.536, 0.713, -2.003], [2.119, 2.919, -2.003], [4.349, 6.214, -1.246], [1.965, 4.682, -1.246], [1.635, 1.05, -1.246], [4.019, 2.582, -1.246], [3.865, 4.345, -0.489], [2.449, 6.551, -0.489], [5.49, 1.816, -0.267], [2.827, 1.816, 0.267], [1.203, 4.345, 0.489], [5.111, 6.551, 0.489], [1.357, 2.582, 1.246], [4.298, 1.05, 1.246], [4.627, 4.682, 1.246], [1.687, 6.214, 1.246], [0.873, 0.713, 2.003], [4.781, 2.919, 2.003], [3.157, 5.448, 2.225], [0.494, 5.448, 2.76], [3.536, 0.713, 2.982], [2.119, 2.919, 2.982], [4.349, 6.214, 3.738], [1.965, 4.682, 3.738], [1.635, 1.05, 3.738], [4.019, 2.582, 3.738], [3.868, 4.345, 4.491], [2.458, 6.558, 4.458], [5.491, 1.808, 4.737], [2.842, 1.824, 5.288], [1.178, 4.318, 5.481], [5.151, 6.548, 5.455], [1.69, 6.208, 6.163], [4.338, 1.029, 6.194], [4.648, 4.715, 6.256], [1.409, 2.583, 6.336], [0.923, 0.71, 7.0], [3.135, 5.446, 7.043], [4.846, 2.947, 7.053], [5.851, 5.495, 7.809], [3.601, 0.712, 7.962], [2.182, 3.001, 8.086], [3.905, 2.47, 8.598], [2.168, 4.834, 8.628], [1.615, 0.504, 8.807], [4.762, 6.422, 9.143], [4.395, 2.52, 10.322], [1.371, 4.47, 10.38], [2.636, 6.033, 11.141], [4.478, 0.885, 11.703], [5.532, 3.79, 11.779], [0.934, 1.928, 12.042], [0.839, 6.374, 12.221], [3.789, 4.751, 12.162], [2.755, 0.135, 12.402], [3.823, 2.343, 13.106], [1.899, 1.564, 13.856], [3.599, 4.126, 14.258], [0.714, 6.244, 14.309], [0.986, 3.838, 14.734], [4.573, 1.543, 14.766], [3.345, 6.582, 14.986], [0.925, 0.455, 16.373], [2.723, 2.733, 16.397], [4.907, 5.227, 16.478], [3.594, 0.398, 17.018], [5.446, 2.842, 16.987], [2.246, 5.207, 17.044], [0.969, 0.503, 19.193], [2.898, 2.931, 19.288], [5.007, 5.315, 19.3], [3.651, 0.494, 19.796], [5.574, 2.922, 19.854], [2.34, 5.345, 19.879]]}}], "notes_on_the_results": {"notes": ["in cell 1 one or more of the contact's atoms have at least four O neighbours, as in their oxide, which the mixed layer's thickness can miss; the barrier is that of this reacted interface", "in cell 1 the two interfaces together hold much more O than the semiconductor's formula gives, as the search could add and remove atoms; a real contact with less O to draw on could have another barrier", "at electron barriers under 0.27 eV the Fermi level is inside r²SCAN's own conduction band, whose electrons may hold the barrier up", "in its cell the two crystals have mixed, so the interface isn't abrupt: the barrier there is that of the mixed layer found, and not of the contact's own crystal and face, and the interface energy includes the heat of that reaction, as far as this thin cell and short search let it go", "the search could add or remove atoms at the chemical potentials given, as if from a reservoir, and the interface energy includes what that gained; had the two crystals been their only source, with pure elements left over, the same cells would give −1.68 J/m², or less if those elements reacted in turn"]}, "run_times": ["structure search with the learned potential PET-MAD (119 atoms): 562 s on 16 vCPUs (AMD EPYC).", "r²SCAN relaxation in our DFT code (119 atoms): 268 s on 16 vCPUs (AMD EPYC).", "r²SCAN single point in our DFT code (119 atoms): 559 s on 16 vCPUs (AMD EPYC)."]}